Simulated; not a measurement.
{"material": "amorphous Al₆₅Ca₁₉Si₁₆ oxynitride with 38% N", "nominal_atomic_percent": {"Al": 28.92, "Ca": 8.45, "N": 21.1, "O": 34.42, "Si": 7.12}, "how_its_cells_were_made": "The learned potential PET-MAD-S 1.6 cooled 6 melts of about 100 atoms (starting temperature 3500 to 4000 K) at 76 to 88 K/ps, with its pressure corrected to DFT's, to 45% of their starting temperature, and then to 300 K in a few ps. VASP, in r²SCAN+rVV10 without spin, then relaxed each glass's atoms and volume at 0 K. Springs kept the hot anions from pairing. So fast a quench leaves more disorder than a real glass has, and the composition may really crystallise or unmix.", "cell": "Number 4 of 6. One cell's values scatter about the glass's.", "atoms_in_the_cell": {"Al": 29, "Ca": 9, "N": 21, "O": 35, "Si": 7}, "structure": {"method": "A learned potential's quench, last relaxed in r²SCAN+rVV10 by our DFT code.", "cubic_cell_side_angstrom": 10.707, "positions_angstrom": {"Al": [[0.12, 4.96, 6.36], [9.63, 0.13, 0.53], [2.65, 3.46, 6.29], [4.76, 5.36, 2.44], [5.34, 4.89, 5.65], [5.29, 10.2, 7.98], [7.3, 7.68, 1.88], [2.77, 6.11, 4.82], [1.02, 10.32, 2.81], [8.24, 0.32, 6.5], [1.91, 5.34, 1.36], [4.65, 2.69, 3.75], [10.55, 2.96, 1.13], [0.28, 7.89, 5.91], [7.23, 9.85, 10.23], [10.7, 6.57, 3.39], [1.28, 0.02, 10.41], [2.54, 7.73, 2.22], [9.6, 0.95, 3.52], [8.61, 5.24, 0.94], [7.35, 2.03, 1.0], [8.92, 9.25, 3.66], [4.42, 1.18, 5.87], [2.49, 9.17, 7.93], [10.38, 7.79, 0.48], [2.56, 2.04, 1.2], [2.8, 9.11, 5.04], [9.67, 9.19, 8.54], [5.08, 8.39, 0.0]], "Ca": [[5.68, 8.6, 5.32], [6.67, 2.34, 8.48], [8.1, 6.29, 4.86], [4.08, 10.35, 2.21], [1.32, 2.84, 3.78], [8.47, 6.42, 8.51], [4.23, 6.67, 7.7], [0.81, 0.93, 6.59], [1.19, 3.54, 9.53]], "N": [[8.3, 0.1, 4.62], [0.87, 6.24, 5.13], [8.04, 0.72, 10.61], [10.57, 9.49, 10.27], [6.12, 6.38, 1.76], [9.31, 5.38, 2.96], [9.01, 4.88, 6.62], [3.33, 2.36, 5.0], [0.85, 6.99, 1.75], [2.23, 0.06, 8.82], [3.36, 2.29, 10.2], [2.21, 9.09, 3.37], [9.84, 10.2, 2.33], [4.67, 1.22, 7.75], [4.25, 2.22, 2.02], [1.54, 3.54, 1.48], [3.57, 5.01, 6.15], [4.66, 4.63, 0.66], [1.94, 0.36, 1.4], [3.06, 5.98, 2.87], [9.83, 2.56, 2.78]], "O": [[5.51, 9.86, 9.69], [7.33, 5.28, 10.26], [3.67, 8.42, 1.0], [6.73, 10.24, 6.95], [9.68, 10.57, 7.4], [3.61, 7.59, 5.29], [10.04, 8.09, 4.39], [7.19, 1.3, 2.55], [2.02, 5.58, 10.26], [5.82, 1.6, 4.73], [0.06, 1.53, 10.69], [0.88, 3.44, 5.88], [4.21, 8.88, 7.66], [2.11, 7.57, 8.53], [6.43, 3.82, 6.63], [6.06, 2.48, 10.6], [6.57, 8.94, 0.91], [0.53, 0.69, 4.26], [8.08, 8.75, 9.15], [2.31, 2.5, 7.77], [9.86, 4.23, 0.15], [10.47, 6.83, 9.7], [5.82, 9.99, 3.57], [9.93, 7.88, 7.29], [6.14, 6.44, 5.95], [7.94, 3.55, 4.52], [7.74, 3.71, 1.73], [5.32, 6.88, 9.81], [5.28, 4.37, 3.88], [3.95, 10.29, 5.49], [7.62, 8.1, 3.54], [8.77, 7.16, 0.99], [1.53, 9.16, 6.34], [0.9, 5.24, 7.97], [8.29, 2.1, 6.78]], "Si": [[4.64, 2.96, 0.49], [8.02, 3.6, 6.17], [3.26, 1.47, 8.7], [8.73, 3.81, 3.1], [1.19, 6.37, 9.11], [6.75, 0.53, 3.87], [5.88, 5.73, 0.19]]}}, "density": {"method": "The volume that VASP's r²SCAN+rVV10 gave after the learned potential's quench.", "known_error": "It was 4% from the measured density (root mean square) in 45 oxide glasses and dense films.", "g_per_cm3": 2.97}, "thermal_conductivity": {"method": "Calculated by the harmonic theory of Allen and Feldman, in r²SCAN+rVV10 without spin, by our plane-wave PAW DFT code. That relaxed the cell's atoms again at its volume, to 0.003 eV/Å, and found its force constants by perturbation theory, at 500 eV and Γ. They were interpolated to 4×4×4 wavevectors, with the long-ranged forces of the Born charges. A mode's diffusivity sums its couplings to the others by the heat flux, and we gave that sum's delta function a Gaussian's standard deviation of 1.4 meV, which is four spacings of the lower half of the modes. The modes have Bose–Einstein statistics, and the structure is frozen at every temperature. Anharmonicity, the long free paths of sound waves, any electrons' heat and a film's interfaces are left out.", "known_error": "It usually reads low, and it failed its check on films. For about 55 bulk oxide glasses at room temperature, it gave a median 0.8 of the measured value, and 0.65 to 1.1 for eight in ten. About a quarter of those were measured as diffusivities, which we multiplied by our own heat capacities. For 19 oxide and nitride films the median was 0.8 too, but that range was 0.5 to 1.6, and it predicted the changes between one laboratory's films no better than assuming none. In–Zn and In–Ga–Zn oxides read 0.45 to 0.75, and no oxide of Hf or Zr could be checked. Other temperatures are nearly unchecked, and the cold values can be much lower still, as Si₃N₄'s was at 100 K.", "at_300_k_w_per_m_k": 1.18, "along_x_y_and_z_at_300_k_w_per_m_k": [1.13, 1.22, 1.19], "by_temperature_w_per_m_k": {"100 K": 0.491, "150 K": 0.753, "200 K": 0.944, "250 K": 1.08, "300 K": 1.18, "400 K": 1.31, "500 K": 1.38, "600 K": 1.42}}, "dielectric_response": {"method": "Perturbation theory in r²SCAN+rVV10 by our DFT code, on a shifted 2×2×2 mesh, with the ions' part from the harmonic modes at Γ. One soft mode can dominate that part in a cell.", "known_error": "These weren't themselves checked against measurements. In 356 oxide cells both constants were a median 2% above those of a method in VASP, whose static constant erred by about 25% against measured oxides. That one was 1.6 to 1.8 times too high for five of nine films with much La or Zr, and only 0.4 to 0.6 of the four highest measured constants, those of Nb₂O₅, SrTa₂O₆, LaLuO₃ and a bismuth borate.", "electronic_dielectric_constant": 3.31, "static_dielectric_constant": 9.25, "mean_born_charges_e": {"Al": 2.56, "Ca": 2.41, "N": -2.29, "O": -1.98, "Si": 3.06}}, "run_times": ["r²SCAN+rVV10 relaxation, perturbation theory with a field and Allen–Feldman sums in our DFT code (101 atoms): 404 s on 16 vCPUs (AMD EPYC)."]}